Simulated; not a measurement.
{"material": "TaSi₂ on InP(110)", "family": "semiconductors under one contact", "design": {"semiconductor": "InP", "face": "(110)", "contact": "TaSi2"}, "name": "TaSi₂ on InP(110)", "semiconductor": "InP", "semiconductor_face": "(110)", "contact": "TaSi2", "contact_structure": "CrSi₂ type", "contact_space_group": "P6_222", "spin": "none, so any magnetic order is left out", "terminating_element": null, "segregated_element": null, "method": "Periodic cells of alternating semiconductor and contact, each with two interfaces and its own orientation of the contact, which takes the strain. The learned potential PET-MAD chose each cell's endings and arrangement. Our DFT code then relaxed all but the semiconductor's middle in r²SCAN (PAW, 480 eV). A barrier joins r²SCAN's Fermi level to the bulk's HSE06 band edges through the electrostatic potential in that middle, with spin–orbit coupling in the valence edge. It and the interface energy are means of the cell's two interfaces. The interface energy is against the bulk semiconductor and the strained contact, whose strain energy is the learned potential's, at the chemical potentials given, which are in the middle of any range that is left free, and against the pure element for any added atoms. That with no reservoir has each cell at the potentials that favour it least, of those that the two crystals allow. A relaxation has settled once its forces are under 0.12 eV/Å and the next step promises under 0.03 eV, or once they are under 0.35 eV/Å and two steps have gained under 0.03 eV.", "check_against_measurements": {"summary": "The calculated electron barriers were compared with 84 published values, for cleanly laid metals and a few silicides on 16 semiconductors, and their difference between two semiconductors under one contact was 0.42 eV off (root mean square), or 0.38 eV without two partly finished cases. Diamond, SiC, GaN and ZnO were then set aside, as their barriers had been 0.6 to 1.2 eV off in separate checks of changing the contact, and on the other eleven it was 0.30 eV off, against 0.58 eV for predicting none, with barriers that were 0.16 eV too low on average, and nearly 0.4 eV on ZnS, ZnTe and CdTe. The difference between two contacts on one III–V crystal was worse than predicting none, and so was that between two nitrides or other such compounds on Si or Ge. On Ge, counting a later comparison, six of the seven contacts that were calculated under 0.35 eV measure 0.49 to 0.60. The ordered alloys, InAs, GaSb, AlSb, AlP, BP, BAs, BeTe, CdSe, the polar faces of CdS, compound contacts on any of these but Si and Ge, hole barriers, interface energies and the effect of changing the face are unchecked.", "properties": {"electron barrier": {"bar": "missed, with an error in a change of 0.42 eV, against a bar of 0.40 and 1.50 for predicting no change, once two partly finished cases are counted", "least_change_taken_as_resolved": "0.45 eV"}}, "failed": {"a barrier's change between two contacts on one III–V crystal": "an error in a change of 0.22 eV, against a bar of 0.40 and 0.17 for predicting no change", "a barrier's change between two nitrides or other such compounds on Si or Ge": "an error in a change of 0.36 eV, against a bar of 0.40 and 0.26 for predicting no change"}}, "notes": ["every interface is clean and at 0 K; the search lets the outer 3 to 4 Å of each crystal mix, which for a reactive metal can take up most or all of the contact, as that may be only 11 Å thick", "the search is short and can miss the lowest arrangement, and the barriers have no image lowering or band bending", "the k-mesh is shifted to leave out the zone's centre, so states at a band's very edge aren't sampled; a negative barrier means that the Fermi level lies in the band, and its size is rough", "VASP supplied the band edges' small steps from the k-mesh to the true extrema, and the spin–orbit shift"], "electron_barrier_eV": 0.32, "hole_barrier_eV": 1.02, "hse06_band_gap_eV": 1.34, "interface_energy_J_per_m2": 1.62, "interface_energy_with_no_reservoir_J_per_m2": 1.76, "values_are": "means over the cells", "cells_without_a_result": 0, "barrier_standard_error_eV": 0.1, "barrier_standard_error_is": "from the 0.14 eV by which such a contact's cells usually scatter", "chemical_potentials_against_the_elements_eV": {"In": -0.38, "P": -0.38, "Ta": -0.69, "Si": -0.35}, "cells": [{"contact_face": "(0001)", "contact_strains_percent": [0.9, -1.2], "area_angstrom2": 98.6, "formula": "In52P53Si90Ta46", "electron_barrier_eV": 0.4, "hole_barrier_eV": 0.94, "interface_energy_J_per_m2": 1.83, "rough_electron_barriers_at_the_semiconductors_upper_and_lower_faces_from_the_field_in_its_middle_eV": [0.23, 0.57], "k_mesh": [4, 2, 1], "largest_force_eV_per_angstrom": 0.06, "relaxation_settled": true, "thickest_mixed_layer_angstrom": 0.6, "contact_atoms": 136, "contact_atoms_over_3.6_angstrom_from_the_semiconductors": 106, "structure_from_the_learned_potential": {"lattice_angstrom": [[-8.349, 0.0, 0.0], [-4.174, -11.807, 0.0], [4.351, 5.214, 47.505]], "species": ["Si", "Si", "Si", "Si", "Si", "Si", "Ta", "Si", "Ta", "Si", "Ta", "Ta", "Si", "Si", "Ta", "Si", "Si", "Si", "Si", "Ta", "Si", "Si", "Ta", "Si", "Ta", "Ta", "Si", "Si", "Si", "Ta", "P", "P", "P", "P", "P", "In", "In", "In", "In", "In", "P", "In", "In", "P", "In", "P", "P", "P", "P", "In", "P", "In", "In", "P", "In", "In", "In", "In", "In", "P", "P", "P", "P", "In", "In", "In", "In", "P", "P", "P", "P", "In", "In", "In", "In", "P", "P", "P", "P", "In", "In", "In", "In", "P", "P", "P", "P", "In", "In", "In", "In", "P", "P", "P", "P", "In", "In", "In", "In", "P", "P", "P", "P", "In", "In", "In", "P", "P", "In", "P", "P", "In", "P", "In", "P", "In", "In", "P", "P", "In", "P", "In", "P", "In", "P", "In", "P", "In", "P", "In", "In", "P", "In", "P", "Ta", "P", "Ta", "Ta", "Si", "Si", "Si", "Si", "Si", "Ta", "Si", "Ta", "Ta", "Si", "Si", "Si", "Si", "Si", "Si", "Si", "Si", "Si", "Ta", "Si", "Si", "Ta", "Ta", "Si", "Si", "Ta", "Ta", "Si", "Si", "Si", "Si", "Si", "Si", "Si", "Si", "Si", "Si", "Si", "Ta", "Ta", "Ta", "Ta", "Ta", "Ta", "Ta", "Ta", "Ta", "Ta", "Si", "Si", "Si", "Si", "Si", "Si", "Si", "Si", "Si", "Si", "Si", "Si", "Si", "Si", "Si", "Ta", "Ta", "Ta", "Ta", "Ta", "Si", "Si", "Si", "Si", "Si", "Si", "Si", "Si", "Si", "Si", "Si", "Si", "Si", "Si", "Si", "Ta", "Ta", "Ta", "Ta", "Ta", "Ta", "Ta", "Ta", "Ta", "Ta", "Si", "Si", "Si", "Si", "Si", "Si", "Si", "Si", "Si", "Si"], "cartesian_positions_angstrom": [[-7.597, -0.268, -16.271], [-1.9, -4.961, -16.272], [-7.592, -4.994, -16.255], [-6.096, -7.3, -16.244], [-3.411, -2.612, -16.243], [-7.636, -9.71, -16.234], [-8.935, -7.341, -16.286], [-6.079, -2.607, -16.232], [-8.927, -2.593, -16.287], [-10.257, -9.68, -16.233], [-4.754, -4.982, -16.284], [-4.743, -0.272, -16.269], [-1.904, -0.243, -16.217], [-3.417, -7.38, -16.225], [-4.759, -9.681, -16.267], [-8.396, -3.884, -14.174], [-3.961, -10.925, -14.172], [-5.793, -8.594, -14.154], [-3.817, -6.06, -14.145], [-6.826, -1.424, -14.09], [-9.641, -10.868, -14.09], [-9.641, -6.178, -14.094], [-6.91, -6.152, -14.052], [-5.224, -3.7, -14.074], [-2.621, -3.795, -14.056], [-6.88, -10.886, -14.025], [-8.293, -8.535, -14.005], [-1.309, -1.413, -14.012], [-4.032, -1.453, -13.974], [-10.983, -8.571, -13.951], [-4.787, -7.338, -12.618], [-6.87, -3.682, -12.566], [-10.63, -9.888, -11.613], [-6.285, -10.51, -11.567], [-2.177, -4.355, -11.577], [-8.64, -11.679, -11.53], [-8.546, -6.113, -11.539], [-8.21, -0.064, -11.485], [-4.447, -5.299, -10.766], [-2.026, -2.843, -9.52], [-4.181, -1.408, -9.49], [-6.078, -3.151, -9.511], [-6.267, -8.895, -9.487], [-8.163, -1.583, -9.422], [-10.477, -8.749, -9.36], [-8.323, -7.37, -9.346], [-4.236, -7.352, -9.223], [-2.107, -4.355, -7.375], [-6.231, -10.357, -7.353], [-8.305, -0.041, -7.34], [-10.423, -10.32, -7.329], [-4.167, 0.001, -7.329], [-8.373, -5.854, -7.279], [-6.274, -4.413, -7.272], [-4.187, -5.853, -7.198], [-6.262, -2.952, -5.218], [-2.087, -2.952, -5.218], [-6.262, -8.855, -5.218], [-10.436, -8.855, -5.218], [-8.349, -7.38, -5.218], [-4.174, -7.38, -5.218], [-4.174, -1.476, -5.218], [-8.349, -1.476, -5.218], [-4.174, 0.0, -3.131], [0.0, 0.0, -3.131], [-4.174, -5.904, -3.131], [-8.349, -5.904, -3.131], [-6.262, -4.428, -3.131], [-2.087, -4.428, -3.131], [-6.262, -10.331, -3.131], [-10.436, -10.331, -3.131], [-6.262, -8.855, -1.044], [-10.436, -8.855, -1.044], [-2.087, -2.952, -1.044], [-6.262, -2.952, -1.044], [-4.174, -1.476, -1.044], [-8.349, -1.476, -1.044], [-4.174, -7.38, -1.044], [-8.349, -7.38, -1.044], [-4.174, -5.904, 1.044], [-8.349, -5.904, 1.044], [0.0, 0.0, 1.044], [-4.174, 0.0, 1.044], [-6.262, -10.331, 1.044], [-10.436, -10.331, 1.044], [-2.087, -4.428, 1.044], [-6.262, -4.428, 1.044], [-2.087, -2.952, 3.131], [-6.262, -2.952, 3.131], [-10.436, -8.855, 3.131], [-6.262, -8.855, 3.131], [-4.174, -7.38, 3.131], [-8.349, -7.38, 3.131], [-8.349, -1.476, 3.131], [-4.174, -1.476, 3.131], [0.0, 0.0, 5.218], [-4.174, 0.0, 5.218], [-8.349, -5.904, 5.218], [-4.174, -5.904, 5.218], [-2.087, -4.428, 5.218], [-6.262, -4.428, 5.218], [-10.436, -10.331, 5.218], [-6.262, -10.331, 5.218], [-6.258, -2.938, 7.282], [-6.266, -8.86, 7.29], [-10.43, -8.861, 7.293], [-8.351, -7.379, 7.305], [-8.362, -1.492, 7.305], [-2.119, -2.962, 7.312], [-4.187, -1.46, 7.316], [-4.169, -7.4, 7.329], [-8.363, -5.796, 9.297], [-6.254, -10.387, 9.349], [-4.198, -5.913, 9.392], [-6.242, -4.414, 9.377], [-8.317, -0.05, 9.403], [-4.2, -0.006, 9.408], [-10.448, -10.31, 9.421], [-2.134, -4.386, 9.463], [-10.457, -8.653, 11.339], [-8.367, -7.243, 11.378], [-6.471, -8.916, 11.383], [-8.136, -1.597, 11.42], [-2.018, -2.813, 11.542], [-4.156, -1.382, 11.545], [-6.028, -3.165, 11.628], [-4.349, -7.432, 11.662], [-4.594, -5.303, 13.276], [-6.255, -10.542, 13.386], [-8.127, -0.161, 13.521], [-8.368, -5.861, 13.545], [-2.144, -4.238, 13.606], [-9.082, -11.81, 13.616], [-10.285, -9.259, 13.823], [-4.413, -8.96, 13.864], [-6.673, -3.19, 14.523], [-6.662, -10.363, 15.912], [-6.669, -5.608, 15.92], [-1.151, -0.982, 15.917], [-5.369, -7.923, 15.922], [-7.991, -8.006, 15.929], [-3.762, -1.0, 15.942], [-3.842, -5.687, 15.962], [-10.815, -8.034, 15.969], [-3.791, -10.393, 15.97], [-2.479, -3.342, 15.989], [-6.677, -0.945, 15.987], [-9.472, -10.407, 15.992], [-5.049, -3.384, 16.024], [-9.541, -5.728, 16.073], [-8.258, -3.174, 16.072], [-5.909, -9.196, 18.104], [-7.435, -6.824, 18.11], [-7.425, -11.552, 18.117], [-3.266, -9.194, 18.131], [-5.924, -4.491, 18.137], [-4.597, -11.563, 18.137], [-10.057, -11.578, 18.158], [-1.736, -2.115, 18.164], [-8.747, -9.198, 18.16], [-4.587, -6.843, 18.164], [-7.413, -2.095, 18.166], [-3.263, -4.484, 18.173], [-4.57, -2.109, 18.187], [-8.76, -4.487, 18.198], [-10.087, -6.873, 18.203], [-8.088, -5.723, 20.342], [-3.92, -3.352, 20.346], [-8.1, -0.979, 20.33], [-8.087, -10.436, 20.324], [-3.922, -8.076, 20.333], [-9.421, -3.238, 20.349], [-5.244, -0.875, 20.343], [-5.246, -10.325, 20.319], [-9.404, -7.978, 20.349], [-5.246, -5.604, 20.338], [-2.496, -5.661, 20.355], [-6.67, -3.299, 20.337], [-2.499, -0.933, 20.338], [-10.846, -10.379, 20.329], [-6.667, -8.023, 20.321], [-6.668, -5.659, 22.514], [-2.496, -3.298, 22.514], [-6.67, -0.935, 22.507], [-6.668, -10.382, 22.504], [-10.843, -8.021, 22.506], [-8.096, -3.247, 22.517], [-3.921, -0.887, 22.518], [-3.927, -10.332, 22.508], [-8.088, -7.971, 22.516], [-3.927, -5.61, 22.522], [-9.409, -5.709, 22.52], [-5.242, -3.347, 22.52], [-1.065, -0.987, 22.516], [-9.41, -10.431, 22.507], [-5.24, -8.071, 22.512], [-3.256, -4.481, 24.703], [-7.43, -2.118, 24.699], [-7.429, -11.563, 24.697], [-11.605, -9.204, 24.697], [-7.431, -6.841, 24.703], [-8.755, -4.479, 24.704], [-4.581, -2.119, 24.703], [-4.581, -11.564, 24.7], [-8.755, -9.204, 24.699], [-4.581, -6.844, 24.702], [-5.906, -4.479, 24.707], [-1.73, -2.116, 24.705], [-10.08, -11.561, 24.699], [-5.905, -9.202, 24.701], [-10.082, -6.84, 24.703], [-8.098, -5.71, 26.892], [-3.919, -3.348, 26.89], [-8.091, -0.987, 26.885], [-8.093, -10.433, 26.885], [-3.92, -8.074, 26.888], [-9.417, -3.249, 26.894], [-5.241, -0.886, 26.888], [-5.238, -10.332, 26.891], [-9.417, -7.972, 26.885], [-5.236, -5.61, 26.89], [-2.494, -5.661, 26.896], [-6.67, -3.302, 26.893], [-2.494, -0.937, 26.893], [-10.842, -10.385, 26.891], [-6.667, -8.023, 26.891], [-6.666, -5.66, 29.065], [-2.496, -3.299, 29.076], [-6.669, -0.947, 29.069], [-6.667, -10.383, 29.072], [-10.84, -8.018, 29.067], [-8.102, -3.249, 29.06], [-3.919, -0.884, 29.06], [-3.911, -10.326, 29.068], [-8.095, -7.965, 29.053], [-3.919, -5.613, 29.072], [-9.416, -5.716, 29.078], [-5.243, -3.363, 29.061], [-1.056, -0.993, 29.055], [-9.415, -10.434, 29.06], [-5.244, -8.078, 29.069]]}, "structure_relaxed_in_r2scan": {"lattice_angstrom": [[-8.349, 0.0, 0.0], [-4.174, -11.807, 0.0], [4.382, 5.167, 47.559]], "species": ["Si", "Si", "Si", "Si", "Si", "Si", "Ta", "Si", "Ta", "Si", "Ta", "Ta", "Si", "Si", "Ta", "Si", "Si", "Si", "Si", "Ta", "Si", "Si", "Ta", "Si", "Ta", "Ta", "Si", "Si", "Si", "Ta", "P", "P", "P", "P", "P", "In", "In", "In", "In", "In", "P", "In", "In", "P", "In", "P", "P", "P", "P", "In", "P", "In", "In", "P", "In", "In", "In", "In", "In", "P", "P", "P", "P", "In", "In", "In", "In", "P", "P", "P", "P", "In", "In", "In", "In", "P", "P", "P", "P", "In", "In", "In", "In", "P", "P", "P", "P", "In", "In", "In", "In", "P", "P", "P", "P", "In", "In", "In", "In", "P", "P", "P", "P", "In", "In", "In", "P", "P", "In", "P", "P", "In", "P", "In", "P", "In", "In", "P", "P", "In", "P", "In", "P", "In", "P", "In", "P", "In", "P", "In", "In", "P", "In", "P", "Ta", "P", "Ta", "Ta", "Si", "Si", "Si", "Si", "Si", "Ta", "Si", "Ta", "Ta", "Si", "Si", "Si", "Si", "Si", "Si", "Si", "Si", "Si", "Ta", "Si", "Si", "Ta", "Ta", "Si", "Si", "Ta", "Ta", "Si", "Si", "Si", "Si", "Si", "Si", "Si", "Si", "Si", "Si", "Si", "Ta", "Ta", "Ta", "Ta", "Ta", "Ta", "Ta", "Ta", "Ta", "Ta", "Si", "Si", "Si", "Si", "Si", "Si", "Si", "Si", "Si", "Si", "Si", "Si", "Si", "Si", "Si", "Ta", "Ta", "Ta", "Ta", "Ta", "Si", "Si", "Si", "Si", "Si", "Si", "Si", "Si", "Si", "Si", "Si", "Si", "Si", "Si", "Si", "Ta", "Ta", "Ta", "Ta", "Ta", "Ta", "Ta", "Ta", "Ta", "Ta", "Si", "Si", "Si", "Si", "Si", "Si", "Si", "Si", "Si", "Si"], "cartesian_positions_angstrom": [[-7.615, -0.215, -16.278], [-1.93, -4.903, -16.29], [-7.626, -4.931, -16.277], [-6.104, -7.262, -16.261], [-3.448, -2.564, -16.272], [-7.669, -9.65, -16.244], [-8.953, -7.282, -16.29], [-6.104, -2.548, -16.245], [-8.939, -2.547, -16.314], [-10.292, -9.623, -16.238], [-4.813, -4.923, -16.292], [-4.772, -0.206, -16.274], [-1.926, -0.205, -16.246], [-3.466, -7.316, -16.226], [-4.784, -9.635, -16.26], [-8.435, -3.861, -14.168], [-3.974, -10.91, -14.164], [-5.908, -8.53, -14.119], [-3.847, -5.983, -14.139], [-6.844, -1.384, -14.075], [-9.651, -10.778, -14.054], [-9.691, -6.128, -14.084], [-6.918, -6.104, -14.112], [-5.224, -3.654, -14.03], [-2.645, -3.74, -14.098], [-6.907, -10.858, -14.064], [-8.351, -8.454, -13.977], [-1.337, -1.359, -14.048], [-4.088, -1.426, -13.997], [-11.011, -8.498, -13.96], [-4.829, -7.266, -12.623], [-6.902, -3.676, -12.564], [-10.649, -9.858, -11.666], [-6.15, -10.601, -11.66], [-2.198, -4.367, -11.586], [-8.658, -11.743, -11.616], [-8.635, -6.188, -11.57], [-8.087, -0.204, -11.475], [-4.4, -5.323, -10.685], [-1.996, -2.837, -9.536], [-4.158, -1.389, -9.509], [-6.016, -3.201, -9.52], [-6.244, -8.967, -9.552], [-8.106, -1.63, -9.366], [-10.452, -8.768, -9.364], [-8.289, -7.396, -9.382], [-4.228, -7.405, -9.208], [-2.105, -4.359, -7.386], [-6.22, -10.357, -7.362], [-8.292, -0.041, -7.338], [-10.408, -10.329, -7.321], [-4.151, -0.001, -7.338], [-8.366, -5.862, -7.3], [-6.267, -4.422, -7.256], [-4.184, -5.866, -7.202], [-6.262, -2.952, -5.218], [-2.087, -2.952, -5.218], [-6.262, -8.855, -5.218], [-10.436, -8.855, -5.218], [-8.349, -7.38, -5.218], [-4.174, -7.38, -5.218], [-4.174, -1.476, -5.218], [-8.349, -1.476, -5.218], [-4.174, 0.0, -3.131], [0.0, 0.0, -3.131], [-4.174, -5.904, -3.131], [-8.349, -5.904, -3.131], [-6.262, -4.428, -3.131], [-2.087, -4.428, -3.131], [-6.262, -10.331, -3.131], [-10.436, -10.331, -3.131], [-6.262, -8.855, -1.044], [-10.436, -8.855, -1.044], [-2.087, -2.952, -1.044], [-6.262, -2.952, -1.044], [-4.174, -1.476, -1.044], [-8.349, -1.476, -1.044], [-4.174, -7.38, -1.044], [-8.349, -7.38, -1.044], [-4.174, -5.904, 1.044], [-8.349, -5.904, 1.044], [0.0, 0.0, 1.044], [-4.174, 0.0, 1.044], [-6.262, -10.331, 1.044], [-10.436, -10.331, 1.044], [-2.087, -4.428, 1.044], [-6.262, -4.428, 1.044], [-2.087, -2.952, 3.131], [-6.262, -2.952, 3.131], [-10.436, -8.855, 3.131], [-6.262, -8.855, 3.131], [-4.174, -7.38, 3.131], [-8.349, -7.38, 3.131], [-8.349, -1.476, 3.131], [-4.174, -1.476, 3.131], [0.0, 0.0, 5.218], [-4.174, 0.0, 5.218], [-8.349, -5.904, 5.218], [-4.174, -5.904, 5.218], [-2.087, -4.428, 5.218], [-6.262, -4.428, 5.218], [-10.436, -10.331, 5.218], [-6.262, -10.331, 5.218], [-6.264, -2.936, 7.284], [-6.261, -8.856, 7.294], [-10.43, -8.865, 7.297], [-8.353, -7.38, 7.298], [-8.368, -1.492, 7.304], [-2.118, -2.972, 7.333], [-4.187, -1.47, 7.302], [-4.164, -7.396, 7.316], [-8.364, -5.782, 9.285], [-6.261, -10.402, 9.327], [-4.19, -5.917, 9.39], [-6.238, -4.417, 9.354], [-8.329, -0.069, 9.427], [-4.198, -0.026, 9.404], [-10.452, -10.339, 9.398], [-2.136, -4.372, 9.492], [-10.467, -8.679, 11.313], [-8.382, -7.252, 11.354], [-6.496, -8.947, 11.365], [-8.132, -1.607, 11.451], [-2.016, -2.836, 11.64], [-4.162, -1.396, 11.547], [-6.003, -3.197, 11.624], [-4.371, -7.471, 11.608], [-4.734, -5.415, 13.249], [-6.278, -10.532, 13.376], [-8.117, -0.105, 13.515], [-8.297, -5.921, 13.519], [-2.203, -4.38, 13.658], [-9.02, -11.858, 13.65], [-10.272, -9.226, 13.813], [-4.387, -8.948, 13.868], [-6.663, -3.168, 14.502], [-6.667, -10.368, 15.915], [-6.651, -5.613, 15.91], [-1.113, -0.959, 15.887], [-5.362, -7.906, 15.891], [-7.978, -8.036, 15.91], [-3.768, -1.014, 15.955], [-3.851, -5.675, 15.925], [-10.829, -8.03, 15.979], [-3.767, -10.398, 15.944], [-2.462, -3.323, 16.026], [-6.633, -0.937, 15.997], [-9.443, -10.384, 15.979], [-5.007, -3.374, 15.98], [-9.568, -5.724, 16.012], [-8.252, -3.099, 16.042], [-5.917, -9.192, 18.099], [-7.445, -6.826, 18.091], [-7.439, -11.542, 18.136], [-3.264, -9.19, 18.145], [-5.922, -4.477, 18.118], [-4.597, -11.54, 18.146], [-10.059, -11.555, 18.161], [-1.727, -2.103, 18.172], [-8.756, -9.188, 18.189], [-4.578, -6.834, 18.173], [-7.409, -2.087, 18.165], [-3.269, -4.475, 18.18], [-4.591, -2.101, 18.205], [-8.76, -4.472, 18.164], [-10.079, -6.857, 18.187], [-8.092, -5.712, 20.342], [-3.918, -3.354, 20.358], [-8.099, -0.972, 20.352], [-8.09, -10.436, 20.353], [-3.924, -8.075, 20.348], [-9.413, -3.227, 20.351], [-5.24, -0.862, 20.363], [-5.243, -10.303, 20.336], [-9.406, -7.956, 20.364], [-5.246, -5.595, 20.34], [-2.495, -5.655, 20.372], [-6.664, -3.287, 20.35], [-2.493, -0.926, 20.366], [-10.839, -10.365, 20.364], [-6.664, -8.007, 20.338], [-6.668, -5.651, 22.53], [-2.491, -3.291, 22.534], [-6.67, -0.927, 22.534], [-6.666, -10.375, 22.531], [-10.842, -8.013, 22.53], [-8.099, -3.235, 22.535], [-3.924, -0.876, 22.538], [-3.931, -10.32, 22.53], [-8.092, -7.962, 22.532], [-3.933, -5.598, 22.536], [-9.404, -5.707, 22.535], [-5.236, -3.347, 22.538], [-1.061, -0.982, 22.537], [-9.406, -10.429, 22.534], [-5.239, -8.064, 22.526], [-3.259, -4.474, 24.729], [-7.432, -2.116, 24.728], [-7.43, -11.56, 24.725], [-11.606, -9.197, 24.723], [-7.433, -6.834, 24.725], [-8.757, -4.472, 24.728], [-4.579, -2.112, 24.725], [-4.576, -11.557, 24.724], [-8.751, -9.194, 24.722], [-4.581, -6.835, 24.724], [-5.903, -4.471, 24.728], [-1.726, -2.108, 24.728], [-10.075, -11.553, 24.724], [-5.9, -9.194, 24.723], [-10.077, -6.832, 24.726], [-8.103, -5.704, 26.925], [-3.924, -3.341, 26.921], [-8.096, -0.983, 26.918], [-8.097, -10.427, 26.915], [-3.93, -8.067, 26.92], [-9.411, -3.243, 26.924], [-5.234, -0.882, 26.918], [-5.231, -10.326, 26.919], [-9.412, -7.965, 26.913], [-5.232, -5.603, 26.92], [-2.49, -5.651, 26.922], [-6.667, -3.293, 26.922], [-2.492, -0.93, 26.92], [-10.843, -10.377, 26.916], [-6.667, -8.018, 26.918], [-6.667, -5.647, 29.096], [-2.496, -3.292, 29.101], [-6.668, -0.945, 29.096], [-6.664, -10.37, 29.1], [-10.844, -8.016, 29.087], [-8.103, -3.241, 29.104], [-3.922, -0.88, 29.096], [-3.913, -10.313, 29.104], [-8.098, -7.95, 29.082], [-3.922, -5.596, 29.114], [-9.42, -5.712, 29.118], [-5.237, -3.36, 29.102], [-1.06, -0.994, 29.091], [-9.42, -10.44, 29.089], [-5.238, -8.069, 29.105]]}}, {"contact_face": "(10-10)", "contact_strains_percent": [4.0, 0.9], "area_angstrom2": 98.6, "formula": "In57P57Si59Ta33", "electron_barrier_eV": 0.23, "hole_barrier_eV": 1.1, "interface_energy_J_per_m2": 1.41, "k_mesh": [4, 2, 1], "largest_force_eV_per_angstrom": 0.104, "relaxation_settled": true, "thickest_mixed_layer_angstrom": 0.0, "contact_atoms": 92, "contact_atoms_over_3.6_angstrom_from_the_semiconductors": 60, "structure_from_the_learned_potential": {"lattice_angstrom": [[8.349, 0.0, 0.0], [0.0, 11.807, 0.0], [-2.966, 5.459, 43.748]], "species": ["Ta", "Ta", "Ta", "Si", "Si", "Si", "Si", "Si", "Si", "Si", "Si", "Si", "Ta", "Ta", "Ta", "Ta", "Ta", "Ta", "Si", "Si", "Si", "P", "P", "P", "In", "In", "P", "In", "P", "In", "In", "In", "P", "P", "In", "P", "P", "In", "P", "P", "In", "In", "P", "In", "In", "P", "P", "In", "In", "P", "In", "P", "In", "P", "In", "In", "In", "In", "P", "P", "P", "P", "In", "In", "In", "In", "P", "P", "P", "P", "In", "In", "In", "In", "P", "P", "P", "P", "In", "In", "In", "In", "P", "P", "P", "P", "In", "In", "In", "In", "P", "P", "P", "P", "In", "In", "In", "In", "P", "P", "P", "P", "P", "P", "In", "In", "In", "P", "P", "In", "In", "In", "P", "P", "In", "P", "In", "P", "In", "P", "P", "P", "In", "In", "P", "In", "In", "In", "P", "P", "In", "In", "In", "P", "P", "Si", "Si", "Si", "Ta", "Ta", "Ta", "Ta", "Ta", "Ta", "Si", "Si", "Si", "Si", "Si", "Si", "Si", "Si", "Ta", "Ta", "Ta", "Si", "Si", "Si", "Si", "Si", "Si", "Si", "Si", "Si", "Ta", "Ta", "Ta", "Ta", "Ta", "Ta", "Si", "Si", "Si", "Si", "Si", "Si", "Si", "Si", "Si", "Ta", "Ta", "Ta", "Si", "Si", "Si", "Si", "Si", "Si", "Si", "Si", "Si", "Ta", "Ta", "Ta", "Ta", "Ta", "Ta", "Si", "Si", "Si", "Si", "Si", "Si", "Si", "Si", "Si"], "cartesian_positions_angstrom": [[7.115, 9.404, -17.842], [4.333, 1.55, -17.827], [1.509, 5.492, -17.693], [8.251, 11.762, -17.29], [3.226, 11.006, -17.246], [2.709, 7.873, -17.109], [5.985, 7.051, -17.082], [0.419, 3.107, -17.055], [5.387, 3.846, -17.009], [5.711, 11.388, -16.688], [0.121, 7.485, -16.594], [2.897, 3.479, -16.48], [6.891, 1.74, -15.856], [1.79, 1.034, -15.817], [7.293, 5.033, -15.754], [1.34, 9.91, -15.793], [4.589, 9.193, -15.783], [4.064, 5.843, -15.712], [4.392, 1.207, -15.165], [7.053, 9.9, -15.163], [1.509, 5.914, -14.999], [0.426, 8.001, -14.35], [8.195, 11.794, -14.338], [3.474, 11.016, -14.285], [6.147, 7.358, -13.997], [3.014, 8.058, -13.664], [0.274, 4.612, -13.617], [2.222, 2.872, -13.575], [4.169, 4.603, -13.47], [6.091, 2.985, -13.468], [3.997, 11.803, -11.698], [8.269, 0.16, -11.672], [6.327, 7.263, -11.422], [6.118, 1.485, -11.42], [0.144, 5.944, -11.391], [2.022, 1.554, -11.4], [2.29, 7.337, -11.322], [4.29, 5.762, -11.198], [8.356, 10.393, -9.579], [4.2, 10.392, -9.529], [6.28, 8.908, -9.471], [2.114, 8.95, -9.387], [8.363, 4.396, -9.355], [6.281, 2.893, -9.301], [2.075, 2.916, -9.268], [4.189, 4.316, -9.181], [6.268, 7.435, -7.351], [8.359, 11.742, -7.353], [4.198, 11.779, -7.336], [2.071, 7.42, -7.328], [8.335, 5.921, -7.296], [6.296, 1.413, -7.255], [4.175, 5.966, -7.248], [2.091, 1.401, -7.25], [2.087, 2.952, -5.218], [2.087, 8.855, -5.218], [6.262, 2.952, -5.218], [6.262, 8.855, -5.218], [0.0, 10.331, -5.218], [0.0, 4.428, -5.218], [4.174, 10.331, -5.218], [4.174, 4.428, -5.218], [4.174, 5.904, -3.131], [4.174, 0.0, -3.131], [0.0, 5.904, -3.131], [0.0, 0.0, -3.131], [2.087, 1.476, -3.131], [2.087, 7.38, -3.131], [6.262, 1.476, -3.131], [6.262, 7.38, -3.131], [6.262, 8.855, -1.044], [6.262, 2.952, -1.044], [2.087, 8.855, -1.044], [2.087, 2.952, -1.044], [4.174, 4.428, -1.044], [4.174, 10.331, -1.044], [0.0, 4.428, -1.044], [0.0, 10.331, -1.044], [0.0, 0.0, 1.044], [0.0, 5.904, 1.044], [4.174, 0.0, 1.044], [4.174, 5.904, 1.044], [6.262, 7.38, 1.044], [6.262, 1.476, 1.044], [2.087, 7.38, 1.044], [2.087, 1.476, 1.044], [2.087, 2.952, 3.131], [2.087, 8.855, 3.131], [6.262, 2.952, 3.131], [6.262, 8.855, 3.131], [0.0, 10.331, 3.131], [0.0, 4.428, 3.131], [4.174, 10.331, 3.131], [4.174, 4.428, 3.131], [4.174, 5.904, 5.218], [4.174, 0.0, 5.218], [0.0, 5.904, 5.218], [0.0, 0.0, 5.218], [2.087, 1.476, 5.218], [2.087, 7.38, 5.218], [6.262, 1.476, 5.218], [6.262, 7.38, 5.218], [0.011, 4.363, 7.249], [4.18, 4.365, 7.256], [2.069, 8.904, 7.261], [6.244, 8.893, 7.289], [6.273, 2.911, 7.31], [4.158, 10.379, 7.344], [8.332, 10.371, 7.352], [2.089, 2.89, 7.358], [4.161, 5.912, 9.248], [8.311, 5.856, 9.272], [2.052, 7.319, 9.267], [6.266, 7.36, 9.344], [4.186, 0.073, 9.439], [6.288, 1.508, 9.456], [-0.002, 11.795, 9.494], [2.058, 1.5, 9.571], [2.146, 8.84, 11.258], [4.016, 4.427, 11.303], [4.27, 10.227, 11.391], [8.195, 4.555, 11.434], [6.341, 8.751, 11.483], [6.139, 3.009, 11.554], [0.079, 10.294, 11.602], [1.884, 3.057, 11.652], [4.065, 5.98, 13.244], [0.069, 6.116, 13.488], [2.18, 7.756, 13.683], [6.191, 7.393, 13.764], [5.337, 1.406, 13.789], [4.189, 10.529, 13.927], [0.946, 10.991, 14.037], [1.67, 2.543, 14.287], [6.754, 3.549, 14.688], [6.828, 11.044, 15.13], [2.4, 6.244, 15.613], [3.093, 3.834, 15.654], [8.06, 1.502, 15.762], [5.347, 5.312, 15.772], [2.942, 0.875, 15.815], [5.789, 8.754, 15.796], [2.507, 9.195, 15.808], [0.356, 4.531, 15.837], [8.317, 8.974, 16.408], [5.482, 1.124, 16.595], [7.196, 6.718, 17.019], [4.299, 10.676, 17.116], [4.02, 7.305, 17.1], [1.183, 11.2, 17.124], [6.697, 3.343, 17.183], [1.536, 2.718, 17.27], [6.914, 10.942, 17.802], [1.358, 7.049, 17.829], [4.147, 3.012, 17.881], [5.834, 8.593, 18.461], [0.287, 4.682, 18.456], [3.008, 0.692, 18.472], [2.48, 9.358, 18.479], [5.241, 5.393, 18.401], [8.026, 1.453, 18.475], [5.532, 1.088, 19.13], [8.312, 8.977, 19.062], [2.764, 5.032, 19.047], [4.384, 10.601, 19.847], [7.157, 6.666, 19.806], [1.607, 2.735, 19.864], [1.111, 11.259, 19.854], [3.888, 7.32, 19.816], [6.704, 3.385, 19.858], [6.922, 10.923, 20.597], [1.347, 7.002, 20.572], [4.153, 3.056, 20.589], [2.945, 0.799, 21.241], [5.728, 8.681, 21.218], [0.174, 4.76, 21.203], [2.552, 9.248, 21.233], [5.338, 5.306, 21.192], [8.119, 1.362, 21.239], [5.53, 1.085, 21.888], [8.315, 8.968, 21.884], [2.755, 5.031, 21.842], [4.402, 10.542, 22.543], [7.192, 6.626, 22.503], [1.624, 2.676, 22.535], [1.092, 11.31, 22.55], [3.88, 7.386, 22.515], [6.666, 3.438, 22.518], [4.147, 3.057, 23.159], [6.923, 10.93, 23.196], [1.36, 7.0, 23.155], [2.991, 0.765, 23.938], [5.775, 8.651, 23.922], [0.217, 4.704, 23.874], [8.079, 1.404, 23.937], [2.491, 9.283, 23.939], [5.3, 5.359, 23.858], [5.539, 1.073, 24.622], [8.296, 8.988, 24.696], [2.76, 5.025, 24.586], [1.571, 2.782, 25.274], [4.324, 10.629, 25.333], [7.137, 6.729, 25.26], [1.149, 11.202, 25.342], [3.946, 7.275, 25.253], [6.731, 3.332, 25.265]]}, "structure_relaxed_in_r2scan": {"lattice_angstrom": [[8.349, 0.0, 0.0], [0.0, 11.807, 0.0], [-2.97, 5.45, 43.793]], "species": ["Ta", "Ta", "Ta", "Si", "Si", "Si", "Si", "Si", "Si", "Si", "Si", "Si", "Ta", "Ta", "Ta", "Ta", "Ta", "Ta", "Si", "Si", "Si", "P", "P", "P", "In", "In", "P", "In", "P", "In", "In", "In", "P", "P", "In", "P", "P", "In", "P", "P", "In", "In", "P", "In", "In", "P", "P", "In", "In", "P", "In", "P", "In", "P", "In", "In", "In", "In", "P", "P", "P", "P", "In", "In", "In", "In", "P", "P", "P", "P", "In", "In", "In", "In", "P", "P", "P", "P", "In", "In", "In", "In", "P", "P", "P", "P", "In", "In", "In", "In", "P", "P", "P", "P", "In", "In", "In", "In", "P", "P", "P", "P", "P", "P", "In", "In", "In", "P", "P", "In", "In", "In", "P", "P", "In", "P", "In", "P", "In", "P", "P", "P", "In", "In", "P", "In", "In", "In", "P", "P", "In", "In", "In", "P", "P", "Si", "Si", "Si", "Ta", "Ta", "Ta", "Ta", "Ta", "Ta", "Si", "Si", "Si", "Si", "Si", "Si", "Si", "Si", "Ta", "Ta", "Ta", "Si", "Si", "Si", "Si", "Si", "Si", "Si", "Si", "Si", "Ta", "Ta", "Ta", "Ta", "Ta", "Ta", "Si", "Si", "Si", "Si", "Si", "Si", "Si", "Si", "Si", "Ta", "Ta", "Ta", "Si", "Si", "Si", "Si", "Si", "Si", "Si", "Si", "Si", "Ta", "Ta", "Ta", "Ta", "Ta", "Ta", "Si", "Si", "Si", "Si", "Si", "Si", "Si", "Si", "Si"], "cartesian_positions_angstrom": [[7.135, 9.414, -17.834], [4.325, 1.573, -17.839], [1.5, 5.489, -17.688], [8.24, 11.771, -17.259], [3.228, 11.03, -17.212], [2.702, 7.871, -17.094], [5.991, 7.059, -17.063], [0.442, 3.118, -17.04], [5.39, 3.872, -17.012], [5.728, 11.39, -16.66], [0.142, 7.508, -16.579], [2.908, 3.485, -16.499], [6.908, 1.781, -15.857], [1.769, 1.039, -15.813], [7.286, 5.034, -15.734], [1.352, 9.918, -15.783], [4.551, 9.198, -15.782], [4.08, 5.851, -15.712], [4.392, 1.218, -15.181], [7.056, 9.825, -15.168], [1.534, 5.883, -15.017], [0.367, 8.046, -14.317], [8.169, 11.81, -14.367], [3.439, 11.06, -14.294], [6.109, 7.308, -13.976], [2.988, 8.024, -13.691], [0.32, 4.635, -13.601], [2.24, 2.851, -13.549], [4.151, 4.595, -13.444], [6.076, 2.997, -13.482], [3.991, 11.814, -11.71], [8.248, 0.121, -11.71], [6.332, 7.256, -11.424], [6.116, 1.486, -11.432], [0.165, 5.955, -11.388], [1.995, 1.529, -11.387], [2.301, 7.342, -11.336], [4.29, 5.762, -11.191], [8.353, 10.385, -9.578], [4.2, 10.392, -9.532], [6.278, 8.907, -9.475], [2.116, 8.953, -9.397], [8.359, 4.399, -9.359], [6.285, 2.89, -9.32], [2.067, 2.91, -9.279], [4.186, 4.304, -9.182], [6.264, 7.434, -7.349], [8.359, 11.739, -7.366], [4.199, 11.782, -7.35], [2.07, 7.42, -7.328], [8.334, 5.922, -7.305], [6.297, 1.42, -7.258], [4.174, 5.964, -7.26], [2.089, 1.404, -7.247], [2.087, 2.952, -5.218], [2.087, 8.855, -5.218], [6.262, 2.952, -5.218], [6.262, 8.855, -5.218], [0.0, 10.331, -5.218], [0.0, 4.428, -5.218], [4.174, 10.331, -5.218], [4.174, 4.428, -5.218], [4.174, 5.904, -3.131], [4.174, 0.0, -3.131], [0.0, 5.904, -3.131], [0.0, 0.0, -3.131], [2.087, 1.476, -3.131], [2.087, 7.38, -3.131], [6.262, 1.476, -3.131], [6.262, 7.38, -3.131], [6.262, 8.855, -1.044], [6.262, 2.952, -1.044], [2.087, 8.855, -1.044], [2.087, 2.952, -1.044], [4.174, 4.428, -1.044], [4.174, 10.331, -1.044], [0.0, 4.428, -1.044], [0.0, 10.331, -1.044], [0.0, 0.0, 1.044], [0.0, 5.904, 1.044], [4.174, 0.0, 1.044], [4.174, 5.904, 1.044], [6.262, 7.38, 1.044], [6.262, 1.476, 1.044], [2.087, 7.38, 1.044], [2.087, 1.476, 1.044], [2.087, 2.952, 3.131], [2.087, 8.855, 3.131], [6.262, 2.952, 3.131], [6.262, 8.855, 3.131], [0.0, 10.331, 3.131], [0.0, 4.428, 3.131], [4.174, 10.331, 3.131], [4.174, 4.428, 3.131], [4.174, 5.904, 5.218], [4.174, 0.0, 5.218], [0.0, 5.904, 5.218], [0.0, 0.0, 5.218], [2.087, 1.476, 5.218], [2.087, 7.38, 5.218], [6.262, 1.476, 5.218], [6.262, 7.38, 5.218], [0.016, 4.366, 7.245], [4.179, 4.363, 7.248], [2.071, 8.904, 7.267], [6.244, 8.898, 7.294], [6.279, 2.915, 7.313], [4.156, 10.383, 7.342], [8.334, 10.371, 7.346], [2.09, 2.885, 7.372], [4.168, 5.911, 9.246], [8.313, 5.853, 9.28], [2.057, 7.315, 9.262], [6.268, 7.356, 9.331], [4.198, 0.075, 9.446], [6.3, 1.502, 9.438], [0.008, 11.788, 9.501], [2.064, 1.496, 9.576], [2.164, 8.85, 11.241], [4.036, 4.414, 11.274], [4.287, 10.23, 11.394], [8.19, 4.549, 11.428], [6.346, 8.732, 11.481], [6.141, 2.961, 11.567], [0.089, 10.28, 11.611], [1.895, 3.062, 11.666], [4.07, 5.95, 13.219], [0.064, 6.101, 13.49], [2.165, 7.753, 13.672], [6.163, 7.383, 13.757], [5.294, 1.42, 13.801], [4.234, 10.524, 13.915], [0.908, 10.93, 14.036], [1.665, 2.561, 14.278], [6.731, 3.538, 14.697], [6.814, 11.069, 15.081], [2.393, 6.262, 15.576], [3.059, 3.872, 15.629], [8.082, 1.494, 15.763], [5.333, 5.32, 15.747], [2.908, 0.805, 15.788], [5.75, 8.773, 15.804], [2.581, 9.245, 15.805], [0.37, 4.54, 15.826], [8.34, 8.997, 16.427], [5.453, 1.11, 16.592], [7.194, 6.723, 16.985], [4.314, 10.709, 17.124], [4.006, 7.288, 17.078], [1.163, 11.207, 17.1], [6.668, 3.344, 17.122], [1.55, 2.705, 17.213], [6.896, 10.934, 17.791], [1.362, 7.065, 17.807], [4.159, 3.026, 17.858], [5.828, 8.598, 18.442], [0.281, 4.692, 18.439], [2.99, 0.707, 18.45], [2.496, 9.366, 18.452], [5.26, 5.402, 18.392], [8.045, 1.436, 18.441], [5.534, 1.1, 19.134], [8.324, 8.967, 19.066], [2.757, 5.035, 19.077], [4.382, 10.601, 19.853], [7.156, 6.659, 19.806], [1.601, 2.734, 19.854], [1.109, 11.26, 19.857], [3.886, 7.338, 19.818], [6.703, 3.398, 19.84], [6.916, 10.92, 20.589], [1.35, 7.01, 20.569], [4.15, 3.068, 20.588], [2.943, 0.801, 21.263], [5.738, 8.67, 21.24], [0.176, 4.752, 21.224], [2.542, 9.254, 21.247], [5.328, 5.324, 21.206], [8.11, 1.368, 21.251], [5.526, 1.084, 21.901], [8.321, 8.976, 21.902], [2.753, 5.033, 21.872], [4.398, 10.56, 22.567], [7.192, 6.638, 22.532], [1.624, 2.691, 22.563], [1.093, 11.307, 22.573], [3.879, 7.376, 22.533], [6.666, 3.432, 22.534], [4.152, 3.059, 23.207], [6.917, 10.933, 23.221], [1.355, 7.007, 23.193], [2.978, 0.762, 23.975], [5.764, 8.646, 23.956], [0.213, 4.702, 23.922], [8.084, 1.413, 23.97], [2.5, 9.301, 23.961], [5.296, 5.373, 23.896], [5.534, 1.088, 24.642], [8.306, 8.986, 24.707], [2.761, 5.04, 24.623], [1.577, 2.761, 25.352], [4.318, 10.6, 25.392], [7.126, 6.712, 25.322], [1.145, 11.216, 25.404], [3.925, 7.3, 25.32], [6.737, 3.354, 25.332]]}}], "notes_on_the_results": {"notes": ["the search could add or remove atoms at the chemical potentials given, as if from a reservoir, and the interface energy includes what that gained; had the two crystals been their only source, with pure elements left over, the same cells would give 1.76 J/m², or less if those elements reacted in turn"]}, "run_times": ["structure search with the learned potential PET-MAD, 2 runs (206 to 241 atoms): 1,144 to 1,246 s each on 16 vCPUs (AMD EPYC).", "r²SCAN relaxation in our DFT code (241 atoms): 250 s on 60 vCPUs (AMD EPYC).", "r²SCAN single point in our DFT code (241 atoms): 660 s on 60 vCPUs (Intel Xeon).", "r²SCAN relaxation in our DFT code (206 atoms): 330 s on 16 vCPUs (AMD EPYC).", "r²SCAN single point in our DFT code (206 atoms): 168 s on 60 vCPUs (Intel Xeon)."]}